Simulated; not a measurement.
{"formula": "Mn24Fe5", "space_group": "Fmm2", "property": "magnetic ground state among collinear orders", "method": {"name": "r²SCAN", "program": "dft", "known_error": "On metals of V to Ni other than oxides and halides in our tests, it told rightly whether a magnet has a net moment or is an antiferromagnet in 82 of 96, made strong magnets' net moments 14% too large on average, and gave moments to 13 of 22 that have no magnetic order. Its competing phases and elements may have used any of our builds. Put on one zero, their energies agreed within 0.13 meV per atom in nine of ten, but about one magnetic run in fifty ended in another state."}, "notes": ["The moments are spins alone, and a site's is that within a sphere whose radius is about 0.4 of its atom's shortest bond.", "A label such as Mn1 counts that element's sites, in the structure's order.", "r²SCAN puts the magnetic metals Cr, Fe and Co too low in energy beside many of their compounds, so one that has been made can seem unstable, most of all where that element is among its competing phases.", "Plain r²SCAN's moments in the antiferromagnetic metals that we tested were about right where the measured ones are large, but 1 to 2 μB too high where those are about 2 μB or less. Plain r²SCAN also gives moments, small or large, to many metals that have no magnetic order.", "r²SCAN's large moments on Mn made several metals' volumes over 5% too large in our tests."], "caution": "Some of these results are doubtful; see the notes after them.", "structure": {"cell": {"a": 13.152, "b": 13.225, "c": 9.117}, "sites": [["Mn", "8c", 0, 0.0913, 0], ["Mn", "8c", 0, 0.1471, 0.2648], ["Mn", "8d", 0.0935, 0, 0.4576], ["Mn", "8d", 0.1446, 0, 0.1944], ["Mn", "16e", 0.098, 0.1847, 0.8212], ["Mn", "16e", 0.1586, 0.2009, 0.0893], ["Mn", "16e", 0.1878, 0.0975, 0.6404], ["Mn", "16e", 0.1995, 0.1604, 0.3742], ["Fe", "4a", 0, 0, 0.7216], ["Fe", "8c", 0, 0.1654, 0.5544], ["Fe", "8d", 0.1739, 0, 0.9133]], "relaxed_in": "r²SCAN", "starting_structure": "a calculated one from the Alexandria database"}, "values": {"magnetic_order": "antiferromagnetic", "kind_of_order_is_decided_in_this_method": false, "net_moment_μB_per_formula_unit": 0.0, "site_moments_μB": {"Mn1": [3.1, -3.1], "Mn3": [3.23, -3.23], "Mn5": [3.18, -3.18], "Mn7": [3.2, -3.2], "Mn2": [3.47, -3.47], "Mn4": [3.37, -3.37], "Mn8": [3.49, -3.49], "Mn6": [3.47, -3.47], "Fe1": [3.2, -3.2], "Fe2": [2.94, -2.94], "Fe3": [2.82, -2.82]}, "list_of_orders": [{"order": "the ground state's order (spins opposed in 2/3 of the Mn–Mn pairs at 2.36 Å, 5/6 at 2.48 Å, none of the Fe–Mn pairs at 2.67 Å and half of the Fe–Fe pairs at 2.79 Å)", "energy_meV_per_magnetic_atom": -340}, {"order": "spins opposed in 2/3 of the Mn–Mn pairs at 2.36 Å, 5/6 at 2.48 Å, 5/12 of the Fe–Mn pairs at 2.67 Å and 1/4 of the Fe–Fe pairs at 2.79 Å", "energy_meV_per_magnetic_atom": -335}, {"order": "spins opposed in 2/3 of the Mn–Mn pairs at 2.36 Å, 2/3 at 2.48 Å, half of the Fe–Mn pairs at 2.67 Å and none of the Fe–Fe pairs at 2.79 Å", "energy_meV_per_magnetic_atom": -311}, {"order": "parallel spins", "energy_meV_per_magnetic_atom": 0}, {"order": "Fe opposed to Mn (spins opposed in none of the Mn–Mn pairs at 2.36 Å, none at 2.48 Å, all of the Fe–Mn pairs at 2.67 Å and none of the Fe–Fe pairs at 2.79 Å)", "energy_meV_per_magnetic_atom": 79}]}, "ground_state": {"method": "r²SCAN", "program": "dft", "energy_above_hull_meV_per_atom": 120}, "notes_on_the_results": {"notes": ["By their coarse meshes of k-points, the list's energies can be several meV off.", "The crystal's relaxation began in space group I-43m with 29 atoms in the primitive cell, and didn't keep that symmetry.", "The magnetic order is undecided, since the lowest states are too close to rank with confidence. One of them has a net moment of 6.9 μB per formula unit, and the values are for another. Spins are opposed in all of the Mn5–Mn7 pairs at 2.33 Å and in none of the Mn1–Mn1 pairs at 2.41 Å.", "This is the lowest state found from 101 collinear starts. The list's distances and energies, per Mn or Fe atom, are from rougher runs with fewer k-points, on one structure from earlier in the search, far from the final one. With the two compared states relaxed and with the full k-points, this state lies 122 meV per Mn or Fe atom below the state that parallel spins led to. Some spins of a parallel start turned over by themselves, so there is no relaxed parallel state to compare with. The list leaves out further states, from −307 up.", "By our own fit to the orders' energies, the couplings compete. So a non-collinear order, which this search leaves out, is likely to be lower."]}}